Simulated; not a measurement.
{"formula": "Cu2AuGa", "space_group": "P4/mmm", "property": "Mössbauer parameters", "of": {"nucleus": "197Au"}, "method": {"name": "r²SCAN", "program": "dft", "known_error": "Those of linear gold(I) were 11 to 38% too small, and those of square-planar gold(III) up to 1.9 mm/s off, most of all where the measured one is near zero."}, "notes": ["Spin–orbit coupling is left out, which can move the gradients at and beside Au. In our tests it moved some heavy elements' by next to nothing, and Bi's in Bi₂Se₃ by over half.", "The line was fitted to shifts from −1.47 to +2.45 mm/s, so one outside that range may be further off."], "structure": {"cell": {"a": 3.833, "c": 3.766}, "sites": [["Cu", "2e", 0, 0.5, 0.5], ["Au", "1a", 0, 0, 0], ["Ga", "1c", 0.5, 0.5, 0]], "relaxed_in": "r²SCAN", "starting_structure": "a calculated one from the Alexandria database"}, "values": {"sites": {"Au": {"isomer_shift_mm_per_s": null, "quadrupole_splitting_mm_per_s": -0.94, "Vzz_1e21_V_per_m2": -8.86, "asymmetry": 0, "Vzz_axis": "along c"}}}, "ground_state": {"method": "r²SCAN", "program": "dft", "energy_above_hull_meV_per_atom": 31, "magnetic_order": "none"}, "notes_on_the_results": {"notes": ["The parameters are for atoms at rest. Velocities are for the γ ray of 77.3 keV. The splitting has the sign of eQVzz, for the ground level's tabulated quadrupole moment Q of +547 mb (Stone, IAEA, INDC(NDS)-0833, 2021).", "At Au the isomer shift comes out as +2.58 mm/s.", "By Löwdin's projections in the DFT code, Au's d orbitals hold 9.64 electrons, and dxy + dx²−y² − (dxz + dyz)/2 − dz² is −0.06, with z along the axis of Vzz. These counts move charge from anions to cations, so they compare only between sites with like neighbours, and to about 0.03 electron. A positive imbalance makes Vzz more positive, but uneven p orbitals, which aren't counted, often outweigh it.", "The isomer shift is against a source in Pt, from the density at the nucleus by a straight line that is fitted to the measured shifts of 12 sites. It misses those by nearly a fifth of their range, so the shift isn't given as a value.", "The remaining notes are on the crystal's structure and ground state.", "Another structure of this formula, one from OQMD in space group Pmmn, lies 26 meV per atom below the crystal."]}, "run_times": {"this_property": ["r²SCAN single point with electric field gradients (4 atoms, 17,640 k-points): 1.8 min on 4 vCPUs (Intel Xeon).", "r²SCAN single point with electric field gradients on a coarser k-mesh as a check (4 atoms, 6,750 k-points): 21 s on 4 vCPUs (Intel Xeon).", "r²SCAN single point (4 atoms, 3,718 k-points): 18 s on 4 vCPUs (AMD EPYC).", "Together these used 9.9 vCPU-minutes."]}}